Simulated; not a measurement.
{"formula": "Cu2ZnSiTeS3", "space_group": "Cm", "property": "Pockels effect", "method": {"name": "r²SCAN perturbation theory for χ⁽²⁾, the Raman tensors, the Born charges and the vibrations at Γ, in a clamped cell at 0 K and at low optical frequency", "program": "The DFT code, with our own scripts for combining those by Veithen, Gonze and Ghosez's formula", "known_error": "In our tests on three crystals whose gaps in r²SCAN are under 1.5 eV, CdSe's r was 0.9 times the measured one, GaAs's 1.4 times, and CuCl's had the wrong sign."}, "notes": ["r is in Voigt's notation, with x along a, y along b and z normal to both. Symmetry gives the entries that aren't listed, and all change sign in the inverted crystal.", "Each largest value is over all polarisations of the light and directions of the field. The field's sense, which isn't given, is the one that makes r positive, and its parts' signs follow that.", "A field E changes the refractive index n by −n³rE/2.", "Copper's filled 3d levels lie too high in r²SCAN, which often makes the gap far too narrow, so the electrons' response may be several times too large.", "The electrons' and the ions' parts are given for the six largest entries only.", "The values leave out spin–orbit coupling.", "The remaining notes are on the crystal's structure and ground state.", "r²SCAN puts Cu's and Ag's filled d levels too high, so such a compound's gap is typically 0.6 to 1.1 eV too narrow, and can close."], "structure": {"cell": {"a": 7.723, "b": 7.565, "c": 6.612, "beta": 124.77}, "sites": [["Cu", "4b", 0, 0.2187, 0], ["Zn", "2a", 0.4912, 0, 0.46], ["Si", "2a", 0.9632, 0, 0.4617], ["Te", "2a", 0.3554, 0, 0.7403], ["S", "2a", 0.8618, 0, 0.7052], ["S", "4b", 0.3581, 0.2681, 0.2246]], "relaxed_in": "r²SCAN", "starting_structure": "a calculated one from the Open Quantum Materials Database"}, "values": {"largest_r_pm_per_V": 3.61, "largest_n3r_pm_per_V": 81.7, "largest_n3r_over_the_permittivity_along_the_field_pm_per_V": 8.13, "of_the_largest_r": {"light_polarised": "at θ = 46° from z and φ = 0° from x", "field": "at θ = 50° from z and φ = 0° from x", "electrons_part_pm_per_V": 2.71, "ions_part_pm_per_V": 0.9, "clamped_permittivity_along_the_field": 10.1, "vibrations_that_give_most": [{"frequency_cm-1": 258, "part_pm_per_V": 1.0, "kinetic_energy": "72% on S and 15% on Cu"}, {"frequency_cm-1": 324, "part_pm_per_V": -0.29, "kinetic_energy": "81% on S and 13% on Si"}, {"frequency_cm-1": 418, "part_pm_per_V": 0.23, "kinetic_energy": "65% on Si and 32% on S"}]}, "r_pm_per_V": {"r51": -2.02, "r13": -1.6, "r53": -1.02, "r33": -1.0, "r31": -0.91, "r11": -0.58, "r62": -0.54, "r21": -0.45, "r42": 0.2, "r23": -0.2}, "electrons_parts_pm_per_V": {"r51": -1.41, "r13": -1.47, "r53": -0.73, "r33": -1.04, "r31": -0.69, "r11": -0.24}, "ions_parts_pm_per_V": {"r51": -0.61, "r13": -0.13, "r53": -0.29, "r33": 0.04, "r31": -0.22, "r11": -0.34}, "refractive_indices_for_light_polarised": {"along b": 2.713, "at θ = 73° from z and φ = 180° from x": 2.769, "at θ = 17° from z and φ = 0° from x": 2.846}}, "ground_state": {"method": "r²SCAN", "program": "dft", "energy_above_hull_meV_per_atom": 50, "magnetic_order": "none"}, "notes_on_the_results": {"notes": ["The electrons' response keeps r²SCAN's own gap, which is about 1.2 eV on its k-mesh, though a mesh can miss the band edges. The cell is clamped, as above its acoustic resonances, so the part that a piezoelectric strain adds is left out.", "The product n³r is largest for about the same light and field as r.", "The ratio of n³r to the clamped permittivity along the field is largest for about the same light and field as r."]}, "run_times": {"this_property": ["r²SCAN DFPT Raman tensors and χ⁽²⁾ with their ground state (8 atoms, 100 k-points, 567-point k-mesh for the density and further k-points of its own for the field's response): 9.6 min on 16 vCPUs (AMD EPYC).", "r²SCAN DFPT Γ-point phonons, permittivity and Born charges with their ground state (8 atoms, 128 k-points, further k-points of its own for the field's response): 55 s on 16 vCPUs (AMD EPYC).", "Together these used 2.8 vCPU-hours."]}}